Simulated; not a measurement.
{"formula": "VO2", "space_group": "P4_2/mnm", "property": "surface energy and work function", "of": {"face": "(1 0 1)", "termination": "O, with V at 0.72 Å beneath it as cut"}, "method": {"name": "r²SCAN on a slab", "program": "dft", "known_error": "In our r²SCAN tests on four faces of Fe and Ni, work functions were 0.25 to 1.0 eV too low, and Fe's mean surface energy matched measurement; other magnets' are untested."}, "notes": ["The slab was started in the crystal's magnetic order, and no other was tried at the face.", "The surface stress is rough: in our test on one face of a metal, it went from 0.8 to 1.9 N/m with the mesh and the thickness.", "The moments are sizes, for each element's outermost atoms, however deep those lie. Each is within a sphere whose radius is about 0.4 of its atom's shortest bond, so a change in that bond at the face changes the value by that alone.", "The cut breaks 16.5 V–O (1.91 Å) bonds per nm², for the two new faces together.", "The slab's atoms weren't shaken in DFT, so any distortion that orders the orbitals at the face may have been missed. In our tests with a U on six faces whose ions have a choice of orbitals, shaking lowered two surface energies, by 12 and 23%.", "The slab is bare and stoichiometric. A learned potential (PET-OMat) chose its cut and starting positions, from which r²SCAN relaxed it. A reconstruction may have been missed, and no other thickness was tried.", "The remaining notes are on the crystal's structure and ground state.", "A measured crystal that otherwise matches it is reported with a distortion to a lower symmetry, which the calculated one lacks.", "A real form can lie above another if it is made at high pressure or temperature. DFT can also misrank two forms, as r²SCAN puts rutile above anatase, and hcp Co above bcc.", "Without a U, r²SCAN can turn an insulating oxide or halide with moments into a metal.", "r²SCAN can give a metal moments that are too large, or that the real one lacks, and can choose the wrong order."], "caution": "Some of these results are doubtful; see the notes after them.", "structure": {"cell": {"a": 4.54, "c": 2.83}, "sites": [["V", "2a", 0, 0, 0], ["O", "4f", 0.3002, 0.3002, 0]], "relaxed_in": "r²SCAN", "starting_structure": "a calculated one from the Materials Project", "slab": {"atoms": 30, "thickness_A": 12.0, "surface_cell": {"a": 4.54, "b": 5.35, "gamma": 90.0}}}, "values": {"surface_energy_J_per_m2": 0.96, "work_function_eV": 5.17, "tensile_surface_stress_averaged_over_directions_N_per_m": -0.3, "outer_atoms_move_out_from_slab_middle_A": {"O": 0.03}, "moment_within_spheres_of_topmost_atoms_μB": {"V": 0.41}, "their_moment_within_spheres_in_the_crystal_μB": {"V": 0.89}}, "measured": ["Measured on VO2 (P21/c): work function 4.81 eV."], "ground_state": {"method": "r²SCAN", "program": "dft", "energy_above_hull_meV_per_atom": 14, "magnetic_order": "ferromagnetic"}, "notes_on_the_results": {"notes": ["In r²SCAN+U (U = 1 eV on V) the crystal has a gap of 0.46 eV. Here it's relaxed and cut without the U, since our slabs can't be started from the orbitals that it fills with one. The slab's d or f electrons may still have settled in other orbitals than the crystal's, which isn't checked directly.", "The remaining notes are on the crystal's structure and ground state.", "The crystal lies 14 meV per atom above another structure of this formula, a measured one (COD 1530870) in space group C2/m."]}, "run_times": {"this_property": ["The learned potential PET-OMat, first guess at the structure, which DFT may not use (6 atoms): 11 s on 4 vCPUs (AMD EPYC).", "The learned potential PET-OMat, screening and relaxations of candidate slabs, 3 runs (at most 96 atoms): from 22 s (1 face) to 3.7 min (12 faces) on 16 vCPUs, summing to 4.7 min.", "r²SCAN relaxation in a fixed cell, 3 runs (spin-polarised, cell with vacuum): from 1.7 min (24 atoms, 78 k-points, 7 steps) to 8.4 min (30 atoms, 56 k-points, 13 steps) on 16 vCPUs, summing to 16 min.", "r²SCAN single point, 6 runs (spin-polarised): from 18 s (6 atoms, 3,600 k-points) to 1.8 min (24 atoms, 180 k-points, cell with vacuum) on 16 vCPUs (AMD EPYC), summing to 5.7 min.", "Together these used 7.1 vCPU-hours.", "These runs were for 3 cuts of its faces together."]}}